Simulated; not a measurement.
{"formula": "Y3Pd12Al", "space_group": "P4/mmm", "property": "optical response and colour of a metal", "method": {"name": "r²SCAN", "program": "dft", "known_error": "In our tests on 21 metals, its reflectance near 633 nm missed the measured one by 4 percentage points in the median, but by 19 to 28 in copper, TiN and AuAl₂, and in an earlier test by 38 in VN."}, "notes": ["The spectrum is that of independent particles, without local fields or spin–orbit coupling. The free electrons' damping isn't calculated, but taken as 0.1 eV. The transitions between bands are smeared by 0.1 eV, and their lifetimes, which would smooth peaks and dips, are left out.", "A reflectance is a flat surface's at normal incidence, and the colour is that of its mirror reflection in daylight. They and ε are means over polarisations. The film is free-standing and has that mean ε, and the sunlight is AM1.5G. The sphere is far smaller than the wavelength, and a value for a range is a mean over photon energy.", "The lowest plasmon is taken as the first energy at which ε₁ rises through zero with an ε₂ under 2, or under 5 if that zero is sharp. The strongest peak of energy loss can lie far higher. Over 8 eV ε₁ often grazes zero, so the plasmon can be many eV wide, and another zero could have counted. Its energy hasn't been tested against measurement."], "values": {"unscreened_plasma_energy_of_free_electrons_eV": 3.7, "least_unscreened_plasma_energy_over_polarisations_eV": 3.23, "polarisation_of_plasmon_and_onset": "across c", "lowest_plasmon_eV": 9.49, "interband_onset_eV": null, "reflectance_percent": {"450 nm": 56, "550 nm": 52, "633 nm": 49, "650 nm": 48}, "permittivity_at_633_nm": {"ε1": 12, "ε2": 20}, "interband_ε2": {"0.5 eV": 69, "0.75 eV": 26, "1 eV": 16, "1.25 eV": 11, "1.5 eV": 12, "2 eV": 21, "3 eV": 20, "5 eV": 9.1}, "colour_CIELAB": {"L*": 77, "a*": -1, "b*": -4, "C*": 4}, "sunlight_absorbed_by_an_opaque_piece_percent": 47, "daylight_through_a_10_nm_film_percent": 19, "width_of_hyperbolic_range_eV": 0.0, "absorption_of_a_small_sphere_in_water_um2_per_um3": {"400 to 700 nm": 10, "700 to 1350 nm": 6.5}, "mean_interband_ε2_from_800_to_2500_nm": 22}, "structure": {"cell": {"a": 4.072, "c": 15.936}, "sites": [["Y", "1a", 0, 0, 0], ["Y", "2g", 0, 0, 0.2586], ["Pd", "1c", 0.5, 0.5, 0], ["Pd", "1d", 0.5, 0.5, 0.5], ["Pd", "2h", 0.5, 0.5, 0.2584], ["Pd", "4i", 0, 0.5, 0.1291], ["Pd", "4i", 0, 0.5, 0.3892], ["Al", "1b", 0, 0, 0.5]], "relaxed_in": "r²SCAN", "starting_structure": "a calculated one from the Alexandria database"}, "ground_state": {"method": "r²SCAN", "program": "dft", "energy_above_hull_meV_per_atom": 19, "magnetic_order": "none"}, "notes_on_the_results": {"notes": ["The free electrons' plasma energy is 3.70 eV (3.9 across c and 3.2 along c). The plasmon is given for light polarised across c, where the crystal conducts best. That polarisation's ε₁ first rises through zero at 1.15 eV, but with an ε₂ of 12 that is too damped to count as a plasmon. The lowest zero that is sharp, or has little loss, is the plasmon at 9.49 eV.", "Up to 8 eV, the mean ε₂ of the transitions between bands has a local peak of 25 at 2.5 eV. For light polarised across c, the ε₂ of the transitions between bands is already over 1 at 0.3 eV, the lowest energy that is looked at, so no onset is given. A clear window, in which it stays under 1 just above the plasmon, is looked for only where the plasmon lies under 5 eV.", "Between 0.5 and 5 eV, a small sphere of it in water absorbs with its most prominent peak at 1.20 eV, where its cross-section for each volume is 8.8 μm² per μm³ and ε is 1.9 + 12i for the polarisation that absorbs most. By 5 eV that cross-section has risen further, to 58. The sphere's plasmon needs ε₁ near −3.5 and a small ε₂.", "From 3.90 eV to 4.14 eV, ε₁ is negative for one polarisation and positive for another, and that is the widest of several such stretches. But to count as hyperbolic it has to be larger in size than ε₂ in both, and no such range is 0.05 eV wide. Within that stretch it comes nearest at 3.92 eV, where ε is −0.17 + 10i across c and 0.21 + 8.8i along c."]}, "run_times": {"this_property": ["r²SCAN single point with independent-particle optics (16 atoms, 256 k-points, 128-point k-mesh for the optics, 282 bands, k·p interpolation between the k-points): 4.9 min on 4 vCPUs (Intel Xeon)."]}}